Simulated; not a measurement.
{"formula": "Cs5PtBi2", "space_group": "R-3m", "property": "magnetic ground state among collinear orders", "method": {"name": "r²SCAN+rVV10", "program": "dft", "known_error": "On metals with no moment on V to Ni or in an f shell in our tests, it told rightly whether a magnet has a net moment or is an antiferromagnet in 4 of 7, gave moments to 7 of 18 that have no magnetic order, and made weak magnets' moments several times too large. Its competing phases and elements may have used any of our builds. Put on one zero, their energies agreed within 0.13 meV per atom in nine of ten, but about one magnetic run in fifty ended in another state."}, "notes": ["The moments are spins alone, and a site's is that within a sphere whose radius is about 0.4 of its atom's shortest bond.", "The values with spin–orbit coupling rest on a further run, with no atom moved and the spins started along c. All the others leave it out.", "The ground state's two gaps alone don't show whether spin–orbit coupling has inverted the bands.", "r²SCAN+rVV10 can give a metal moments that are too large, or that the real one lacks, and can choose the wrong order."], "caution": "Some of these results are doubtful; see the notes after them.", "values": {"magnetic_order": "antiferromagnetic", "kind_of_order_is_decided_in_this_method": false, "net_moment_μB_per_formula_unit": 0.0, "site_moments_μB": {"Pt": [0.27, -0.27], "Bi": [0.07, -0.07]}, "with_spin_orbit": {"sizes_of_spin_moments_μB": {"Pt": 0.22}}, "without_it_on_the_same_k_points": {"sizes_of_spin_moments_μB": {"Pt": 0.26}}, "list_of_orders": [{"order": "the ground state's order (spins opposed in none of the Pt–Pt pairs at 6.40 Å and all at 10.68 Å)", "energy_meV_per_magnetic_atom": -0.3}, {"order": "spins opposed in none of the Pt–Pt pairs at 6.40 Å and half at 10.68 Å", "energy_meV_per_magnetic_atom": -0.3}, {"order": "parallel spins", "energy_meV_per_magnetic_atom": 0}, {"order": "spins opposed in 1/3 of the Pt–Pt pairs at 6.40 Å and 5/6 at 10.68 Å", "energy_meV_per_magnetic_atom": 6.2}]}, "structure": {"cell": {"a": 6.403, "c": 30.063}, "sites": [["Cs", "3a", 0, 0, 0], ["Cs", "6c", 0, 0, 0.1441], ["Cs", "6c", 0, 0, 0.2807], ["Pt", "3b", 0, 0, 0.5], ["Bi", "6c", 0, 0, 0.4115]], "relaxed_in": "r²SCAN+rVV10", "starting_structure": "a calculated one from the Alexandria database"}, "ground_state": {"method": "r²SCAN+rVV10", "program": "dft", "energy_above_hull_meV_per_atom": 34}, "notes_on_the_results": {"notes": ["By their coarse meshes of k-points, the list's energies can be several meV off.", "The magnetic order is undecided, since the lowest states are too close to rank with confidence. One of them has a net moment of 1.0 μB per formula unit, and the values are for another. Spins are parallel out to 6.40 Å, and opposed in all of the Pt–Pt pairs at 10.68 Å and in none at 11.09 Å. The spins form alternating (001) layers, 10.0 Å apart. With its spins parallel, the net moment is 0.98 μB per formula unit, which counts the spin outside the spheres too.", "This is the lowest state found from seven collinear starts. The list's distances and energies, per Pt, are from rougher runs with fewer k-points, on the structure relaxed from parallel spins. With the full k-points, and relaxed only where that promised a gain, this state lies 0.4 meV per Pt below parallel spins. Relaxing this order promised next to no gain, so its structure is the one to which the parallel start relaxed. The list leaves out further states, from +9.7 up."]}}